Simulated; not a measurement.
{"formula": "Ga2TiO5", "space_group": "P2_1", "property": "Bader charges", "method": {"name": "r²SCAN, with Bader's analysis of the density", "program": "our DFT code", "known_error": "In our tests on over 100 crystals, our DFT code's and VASP's mean charges of an element differed by 0.01 e in the median, and by about 0.3 e at most, in perchlorates, where our DFT code's match a calculation with all the electrons."}, "notes": ["Sites are numbered by element in the order of the structure's list, and are given only where an element's atoms differ by 0.05 e or more.", "A Bader charge is not an oxidation state: in a salt it's usually smaller, and in an alloy it also counts how the atoms share the space.", "Our own script averages the atoms' charges, and gives any maximum of the density on a bond between two like atoms of a non-metal or metalloid to those atoms.", "The remaining notes are on the crystal's structure and ground state.", "In a wide-gap oxide of Ti, V, Nb, Ta, Mo or W, the gap in r²SCAN is typically 0 to 15% below the measured edge of absorption, by our tests."], "structure": {"cell": {"a": 5.217, "b": 9.892, "c": 7.319, "beta": 110.52}, "sites": [["Ga", "2a", 0.1212, 0, 0.4047], ["Ga", "2a", 0.223, 0.3113, 0.9298], ["Ga", "2a", 0.223, 0.6852, 0.9313], ["Ga", "2a", 0.2285, 0.6831, 0.4321], ["Ti", "2a", 0.1407, 0.9992, 0.9091], ["Ti", "2a", 0.2408, 0.3109, 0.4349], ["O", "2a", 0.0151, 0.4988, 0.3729], ["O", "2a", 0.0124, 0.5014, 0.8841], ["O", "2a", 0.1115, 0.683, 0.1555], ["O", "2a", 0.1316, 0.3336, 0.6558], ["O", "2a", 0.1237, 0.3224, 0.1577], ["O", "2a", 0.1131, 0.6744, 0.6511], ["O", "2a", 0.3988, 0.1346, 0.4788], ["O", "2a", 0.4067, 0.1308, 0.9737], ["O", "2a", 0.4027, 0.8662, 0.972], ["O", "2a", 0.4024, 0.865, 0.4802]], "relaxed_in": "r²SCAN", "starting_structure": "a calculated one from the Materials Project"}, "values": {"mean_charges_e": {"Ga": 2.03, "Ti": 2.34, "O": -1.28}, "charges_of_unlike_sites_e": {"O1": -1.3, "O2": -1.3, "O3": -1.33, "O4": -1.29, "O5": -1.3, "O6": -1.32, "O7": -1.26, "O8": -1.24, "O9": -1.23, "O10": -1.23}, "mean_basin_volumes_Å3": {"Ga": 7.3, "Ti": 7.1, "O": 13.3}}, "ground_state": {"method": "r²SCAN", "program": "our DFT code", "energy_above_hull_meV_per_atom": 40, "magnetic_order": "none"}, "run_times": {"this_property": ["Our DFT code, r²SCAN single point with Bader charges (32 atoms, 120 k-points): 41 s on 16 vCPUs (AMD EPYC)."]}}